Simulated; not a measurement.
{"formula": "Ti4WCo5", "space_group": "P4/mmm", "property": "plasma frequency and Fermi velocity", "method": {"name": "r²SCAN", "program": "The DFT code and BoltzTraP2 26.3.1", "known_error": "In our tests on 28 metals, its plasma frequencies missed the measured ones by 13% in the median and were mostly too high, most of all in the magnets Fe and FeSn, at 1.7 and 2.6 times the measured."}, "notes": ["BoltzTraP2 interpolated the bands from 156 irreducible k-points. The sums over the Fermi surface are at 300 K, without spin–orbit coupling. The plasma frequency is Drude's, unscreened. All electrons are taken to have one mean free path λ, which isn't calculated. Correlations that make electrons heavier are left out.", "These are the figures of the magnetic order that is given, and can change much with that order.", "The remaining notes are on the crystal's structure and ground state.", "r²SCAN puts the magnetic metals Cr, Fe and Co too low in energy beside many of their compounds, so one that has been made can seem unstable, most of all where that element is among its competing phases.", "r²SCAN can give a metal moments that are too large, or that the real one lacks, and can choose the wrong order."], "values": {"plasma_frequency_eV": 3.58, "rms_fermi_velocity_1e5_m_per_s": 3.45, "resistivity_times_mean_free_path_1e-16_ohm_m2": 14.4, "lowest_plasma_frequency_eV": 2.61, "highest_plasma_frequency_eV": 3.98, "resistivity_times_mean_free_path_along_best_axis_1e-16_ohm_m2": 11.7, "resistivity_times_mean_free_path_along_worst_axis_1e-16_ohm_m2": 26.6, "spin_polarisation_of_current_percent": 26}, "structure": {"cell": {"a": 2.993, "c": 14.928}, "sites": [["Ti", "2g", 0, 0, 0.2008], ["Ti", "2g", 0, 0, 0.4001], ["W", "1a", 0, 0, 0], ["Co", "1d", 0.5, 0.5, 0.5], ["Co", "2h", 0.5, 0.5, 0.1002], ["Co", "2h", 0.5, 0.5, 0.299]], "relaxed_in": "r²SCAN", "starting_structure": "a calculated one from the Alexandria database"}, "ground_state": {"method": "r²SCAN", "program": "dft", "energy_above_hull_meV_per_atom": 37, "magnetic_order": "ferromagnetic"}, "notes_on_the_results": {"notes": ["The plasma frequency is 3.98 eV in the ab plane and 2.61 along c, with a root mean square of 3.58.", "The resistivity times λ is 11.7 × 10⁻¹⁶ Ω m² in the ab plane and 26.6 along c, with a harmonic mean of 14.4.", "The mean plasma frequency is 2.85 eV for the majority spin and 2.17 eV for the minority spin, which add in squares. In these sums the two spins have 0.44 and 0.11 states per eV and atom, with root-mean-square velocities of 3.06 and 4.70 × 10⁵ m/s. With one relaxation time, the current's spin polarisation is 26%, in favour of the majority spin."]}, "run_times": {"this_property": ["r²SCAN single point with band energies, 3 runs (10 atoms, 676 k-points, spin-polarised): from 16 s (bands at 70 k-points) to 43 s (bands at 320 k-points) on 16 vCPUs (Intel Xeon), summing to 77 s.", "BoltzTraP2, band interpolation and Boltzmann transport, 2 runs (10 atoms): 5 s (16 bands, 156 irreducible k-points) and 6 s (17 bands, 70 irreducible k-points) on 4 vCPUs (AMD EPYC).", "Together these used 21 vCPU-minutes."]}}